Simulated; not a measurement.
{"material": "amorphous Si₇₇Al₁₅Na₈ oxide", "nominal_atomic_percent": {"Al": 5.35, "Na": 2.85, "O": 64.35, "Si": 27.45}, "how_its_cells_were_made": "The learned potential PET-MAD-S 1.6 cooled 6 melts of about 98 atoms (starting temperature 3800 to 4500 K) at 85 to 99 K/ps, with its pressure corrected to DFT's, to 45% of their starting temperature, and then to 300 K in a few ps. VASP, in r²SCAN+rVV10 without spin, then relaxed each glass's atoms and volume at 0 K. Springs kept the hot anions from pairing. So fast a quench leaves more disorder than a real glass has, and the composition may really crystallise or unmix.", "cell": "Number 2 of 6. One cell's values scatter about the glass's.", "atoms_in_the_cell": {"Al": 5, "Na": 3, "O": 63, "Si": 27}, "structure": {"method": "A learned potential's quench, last relaxed in r²SCAN+rVV10 by our DFT code.", "cubic_cell_side_angstrom": 11.224, "positions_angstrom": {"Al": [[9.55, 8.43, 0.87], [3.72, 6.67, 1.93], [8.95, 11.21, 1.8], [9.7, 3.45, 1.38], [6.59, 11.17, 8.74]], "Na": [[0.33, 0.15, 11.18], [6.39, 9.59, 5.69], [0.58, 5.8, 2.66]], "O": [[5.63, 7.59, 5.33], [9.46, 11.15, 3.48], [8.8, 9.97, 5.94], [7.41, 3.84, 7.48], [11.05, 7.9, 1.68], [1.36, 3.03, 4.07], [3.29, 3.76, 5.77], [3.02, 1.28, 5.19], [4.73, 4.22, 0.94], [1.27, 10.33, 6.71], [5.5, 0.27, 4.88], [9.03, 1.68, 0.87], [1.84, 8.01, 5.63], [0.15, 3.23, 1.77], [8.37, 4.08, 5.11], [5.47, 9.21, 0.89], [10.5, 0.76, 5.73], [9.25, 7.16, 10.93], [9.82, 10.18, 0.7], [7.2, 5.33, 0.51], [0.86, 5.94, 6.59], [4.66, 3.65, 3.51], [8.21, 2.74, 9.71], [2.82, 5.2, 2.33], [5.95, 4.06, 9.78], [9.77, 2.81, 7.12], [1.12, 2.49, 6.6], [8.21, 8.17, 7.89], [6.37, 0.92, 7.38], [3.84, 8.92, 9.94], [1.47, 10.11, 9.34], [6.69, 2.66, 0.61], [7.21, 0.45, 10.24], [10.35, 9.64, 8.12], [10.25, 7.81, 6.25], [7.92, 1.1, 5.28], [1.96, 7.76, 8.31], [10.21, 5.85, 4.51], [0.03, 0.84, 8.26], [3.53, 9.98, 5.43], [9.57, 5.38, 7.0], [3.54, 6.44, 6.75], [7.62, 6.41, 3.95], [7.23, 10.93, 1.87], [2.8, 2.64, 1.89], [5.5, 5.14, 5.7], [3.44, 11.09, 3.05], [6.36, 8.88, 3.41], [2.39, 7.74, 2.25], [4.29, 6.91, 0.3], [6.35, 7.9, 10.06], [1.52, 8.02, 10.91], [5.9, 6.9, 7.76], [1.0, 0.91, 2.49], [1.26, 10.04, 4.06], [9.67, 4.54, 0.07], [6.19, 9.62, 8.16], [7.98, 8.39, 1.61], [5.76, 2.69, 5.61], [5.13, 6.58, 2.94], [8.99, 4.39, 2.66], [8.17, 5.4, 9.35], [1.58, 9.99, 1.37]], "Si": [[10.56, 6.24, 6.07], [9.19, 0.11, 5.03], [2.19, 2.65, 5.41], [6.69, 8.1, 8.51], [3.92, 0.09, 4.59], [8.63, 5.7, 10.9], [6.41, 1.28, 5.81], [7.76, 1.8, 10.97], [2.06, 7.01, 6.88], [1.31, 2.49, 2.54], [9.38, 8.89, 7.05], [1.3, 8.36, 1.27], [10.95, 1.75, 6.93], [8.78, 4.01, 6.66], [2.26, 8.66, 9.64], [6.13, 4.15, 0.2], [0.49, 10.5, 8.09], [1.95, 9.59, 5.45], [4.99, 8.21, 10.94], [3.76, 3.92, 2.18], [4.78, 3.83, 5.11], [6.77, 9.39, 1.89], [5.11, 6.51, 6.42], [8.74, 5.21, 3.98], [6.23, 7.29, 3.81], [7.41, 4.02, 9.07], [1.86, 10.79, 2.75]]}}, "density": {"method": "The volume that VASP's r²SCAN+rVV10 gave after the learned potential's quench.", "known_error": "It was 4% from the measured density (root mean square) in 45 oxide glasses and dense films.", "g_per_cm3": 2.31}, "thermal_conductivity": {"method": "Calculated by the harmonic theory of Allen and Feldman, in r²SCAN+rVV10 without spin, by our plane-wave PAW DFT code. That relaxed the cell's atoms again at its volume, to 0.003 eV/Å, and found its force constants by perturbation theory, at 500 eV and Γ. They were interpolated to 4×4×4 wavevectors, with the long-ranged forces of the Born charges. A mode's diffusivity sums its couplings to the others by the heat flux, and we gave that sum's delta function a Gaussian's standard deviation of 1.5 meV, which is four spacings of the lower half of the modes. The modes have Bose–Einstein statistics, and the structure is frozen at every temperature. Anharmonicity, the long free paths of sound waves, any electrons' heat and a film's interfaces are left out.", "known_error": "It usually reads low, and it failed its check on films. For about 55 bulk oxide glasses at room temperature, it gave a median 0.8 of the measured value, and 0.65 to 1.1 for eight in ten. About a quarter of those were measured as diffusivities, which we multiplied by our own heat capacities. For 19 oxide and nitride films the median was 0.8 too, but that range was 0.5 to 1.6, and it predicted the changes between one laboratory's films no better than assuming none. In–Zn and In–Ga–Zn oxides read 0.45 to 0.75, and no oxide of Hf or Zr could be checked. Other temperatures are nearly unchecked, and the cold values can be much lower still, as Si₃N₄'s was at 100 K.", "at_300_k_w_per_m_k": 0.87, "along_x_y_and_z_at_300_k_w_per_m_k": [0.94, 0.838, 0.833], "by_temperature_w_per_m_k": {"100 K": 0.426, "150 K": 0.594, "200 K": 0.714, "250 K": 0.803, "300 K": 0.87, "400 K": 0.964, "500 K": 1.02, "600 K": 1.06}}, "dielectric_response": {"method": "Perturbation theory in r²SCAN+rVV10 by our DFT code, on a shifted 2×2×2 mesh, with the ions' part from the harmonic modes at Γ. One soft mode can dominate that part in a cell.", "known_error": "These weren't themselves checked against measurements. In 356 oxide cells both constants were a median 2% above those of a method in VASP, whose static constant erred by about 25% against measured oxides. That one was 1.6 to 1.8 times too high for five of nine films with much La or Zr, and only 0.4 to 0.6 of the four highest measured constants, those of Nb₂O₅, SrTa₂O₆, LaLuO₃ and a bismuth borate.", "electronic_dielectric_constant": 2.21, "static_dielectric_constant": 4.55, "mean_born_charges_e": {"Al": 2.6, "Na": 1.1, "O": -1.61, "Si": 3.16}}, "run_times": ["r²SCAN+rVV10 relaxation, perturbation theory with a field and Allen–Feldman sums in our DFT code (98 atoms): 372 s on 16 vCPUs (AMD EPYC)."]}